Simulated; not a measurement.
{"property": "core-level binding energies and their shifts (XPS)", "molecule": "TaCl5", "molecule_name": "tantalum pentachloride", "structure_from": "One conformer of a single free molecule, which r²SCAN+rVV10 in our DFT code relaxed from the learned potential OrbMol's. Some such vapours are largely dimers, and some of these compounds may never have been made.", "series": ["Core levels of compounds of Ta, as free molecules, changing the ligands", "Core levels of the compounds MCl5, as free molecules, changing the central atom M"], "definition": "A binding energy is the energy that takes one electron out of that atom's core shell, with the other electrons relaxed and the nuclei held, as in the main line of an X-ray photoelectron spectrum (XPS). It counts from the vacuum level. A shift is this line less the other, so that a positive one is a higher binding energy. Its initial-state part is the change in the depth of the shell's Kohn–Sham level without a hole, and its final-state part is the rest, which is negative where the hole is better screened. Satellites, multiplets and vibrations are left out.", "method": "Plane-wave PAW DFT in VASP 6.6.1, in r²SCAN, HSE06, RPBE and PBEsol, all on that one structure, with a cutoff of 450 eV, real-space projectors, Gaussian smearing of 0.05 eV and a cube 15 Å wide, with the Coulomb kernel cut off. The PAW files are Ta_pv and Cl_GW. Each energy is the difference of two self-consistent total energies, with and without the hole (ΔSCF). The hole is spherical and has no spin, and the rest of the core is frozen. The runs have no spin. The electron leaves the molecule. With a hole the bands' fillings are held, with few or no empty bands, so VASP's warnings of too few bands and of their order are expected. The energy is minimised until a step gains under 3 meV, or for at most 40 steps (twice, if those still gain over 30), in PBEsol from the ground state's orbitals, and then in each other functional from the last one's. That aims at the state which grows out of the ground state, though where the hole pulls an empty level down, electrons can drift into it. Charges are Bader's, from critic2, and count the hole's own. They're only a rough guide to a shift, since a hole makes its atom's basin swell, and the border between two atoms of one element moves easily.", "scale": "The calculation gives only differences, so each functional is made to match one measured line of each element, which no shift depends on: Ta 4f7/2 at 21.6 eV from the Fermi level in tantalum (as given by the X-Ray Data Booklet), with HSE06 made to match r²SCAN on TaCl5 gas instead; Cl 2p3/2 at 207.39 eV in HCl gas (as given by Beach, 1985). ", "known_errors": "Our lab check was on free molecules. r²SCAN missed 90 measured shifts between two gases or two atoms of one by 0.14 eV on average, or 7% of their mean size (HSE06 by 0.16 eV, RPBE by 0.21 eV and PBEsol by 0.17 eV), and by 0.8 at most, and had the right sign in 86 of the 86 of 0.2 eV or more. That met our own marks. It didn't cover all of this molecule's elements. A transition metal's own line in a compound is less sure: r²SCAN missed 6 measured shifts of Ti, Cr, Fe and Co between gases by 0.45 eV on average, or 18% (HSE06 by 0.30 eV). The scale of Ta is set in a metallic crystal, and carries over to other materials less well. On such scales r²SCAN's binding energies of gases were off from measurements by -0.1 to +0.1 eV for Sn, -1.2 to -0.3 eV for Ti, -1.1 to -0.3 eV for Cr, +0.3 to +0.4 eV for Fe and +0.2 to +0.9 eV for Co (at most 0.3%), and no other element was tested. A distance between such a line and another element's has that error too, and shifts between like compounds should be surer. On the molecules by which we chose the PAW files, r²SCAN's shifts differed on average from those of all-electron PySCF, whose whole core relaxes, by 0.19 eV for Ta (6%; 3 molecules; 0.07 eV in the final-state part alone) and 0.09 eV for Cl (3%; 7 molecules; 0.03 eV in the final-state part alone). A line also depends on its structure: bonds 0.02 Å shorter moved one molecule's Hf 4f by 0.22 eV.", "second_code": "PySCF repeated the shifts on the same structures, also with a spherical hole that has no spin, but always in the line's own shell, and with the whole core relaxed. Its r²SCAN has all electrons, scalar relativity (X2C), and Dyall's triple-zeta basis, with its core functions on the hole's atom. That missed 84 of our check's measured shifts by 0.14 eV on average, or 7%, where VASP's r²SCAN missed them by 0.13.", "lines": [{"line": "Ta 4f7/2", "atom": "Ta1", "which_is": "Ta bonded to 5 Cl", "atoms_like_it_with_itself": 1, "bond_lengths_ang": {"Cl": [2.27, 2.27, 2.27, 2.32, 2.32]}, "binding_energy_eV": {"r²SCAN": 33.85, "HSE06": 33.85, "RPBE": 33.3, "PBEsol": 33.25}, "in_r²SCAN": {"bader_charge_without_and_with_the_hole_e": [2.47, 2.18]}}, {"line": "Cl 2p3/2", "atom": "Cl2", "which_is": "Cl bonded to Ta", "atoms_like_it_with_itself": 2, "bond_lengths_ang": {"Ta": [2.32]}, "binding_energy_eV": {"r²SCAN": 205.54, "HSE06": 205.58, "RPBE": 205.45, "PBEsol": 205.57}, "shifts": [{"from": "free HCl's Cl bonded to H", "eV": {"r²SCAN": -1.85, "HSE06": -1.81, "RPBE": -1.94, "PBEsol": -1.82}, "initial-state_part_in_r²SCAN_eV": -0.03, "final-state_part_in_r²SCAN_eV": -1.82}], "that_shift_in_PySCF": {"eV": {"r²SCAN": -1.8}}, "in_r²SCAN": {"bader_charge_without_and_with_the_hole_e": [-0.52, 0.1]}}, {"line": "Cl 2p3/2", "atom": "Cl3", "which_is": "Cl bonded to Ta", "atoms_like_it_with_itself": 3, "bond_lengths_ang": {"Ta": [2.27]}, "binding_energy_eV": {"r²SCAN": 206.25, "HSE06": 206.28, "RPBE": 206.13, "PBEsol": 206.23}, "shifts": [{"from": "free HCl's Cl bonded to H", "eV": {"r²SCAN": -1.14, "HSE06": -1.11, "RPBE": -1.26, "PBEsol": -1.16}, "initial-state_part_in_r²SCAN_eV": 0.59, "final-state_part_in_r²SCAN_eV": -1.73}], "that_shift_in_PySCF": {"eV": {"r²SCAN": -1.1}}, "in_r²SCAN": {"bader_charge_without_and_with_the_hole_e": [-0.48, 0.13]}}], "agreement_of_the_functionals": {"shifts_whose_sign_they_agree_on": 2, "shifts_whose_sign_they_disagree_on": 0, "their_mean_span": "0.14 eV, or 9% of the shifts' mean size"}, "structure": {"about": "In Å. The atoms with lines are numbered.", "atoms": ["Ta1 0.00 0.00 0.00", "Cl2 0.21 -2.03 -1.10", "Cl3 2.22 0.38 -0.28", "Cl -1.48 0.70 -1.57", "Cl -0.74 -1.08 1.85", "Cl -0.20 2.03 1.09"]}, "run_times": ["a molecule's ground state and core hole in PySCF, in r²SCAN, 3 runs (6 atoms): 134 to 208 s each on 16 vCPUs (AMD EPYC, Intel Xeon)."]}